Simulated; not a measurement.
{"formula": "W2MoSe2S4", "space_group": "P-6m2", "property": "point defect", "of": {"defect": "W on Mo's site"}, "method": {"name": "r²SCAN+rVV10 supercell at one k-point, searched from several starting structures in PBEsol, corrected for its size, and set against HSE06's band edges", "program": "VASP 6.6.1, with our DFT code for the band edges and the permittivity, and pydefect 0.10.1 for the correction"}, "notes": ["Charges from +2 to −2 were calculated, in a supercell of 81 atoms whose images lie 9.6 Å apart. There, at one mean-value k-point, away from Γ, VASP relaxed 15 defect structures with PBEsol, and then, with r²SCAN+rVV10, the best at each charge that the defect held. A relaxation stops, often at its first step in the second functional, once it is predicted to gain under 4 meV more in the first or 8 meV in the second, and that gain is counted. One that runs out of steps may have up to 50 meV left. The size correction (after Kumagai and Oba) uses a static permittivity of 5.1 to 14.0 by axis.", "Where W has a partly filled d or f shell, its levels are less sure, since r²SCAN misplaces such a shell.", "Each charge's spin was chosen at a k-point that splits degenerate levels, and in PBEsol unless another came close there, so a higher one may be the true one. An electron that might trap itself beside it wasn't sought. Only the nearest neighbours are listed, so longer bonds may be left out.", "The remaining notes are on the crystal's structure and ground state.", "The gap in r²SCAN+rVV10 is typically 20 to 30% too narrow, by our tests."], "values": {"host_band_gap_eV": 1.48, "stable_charges": [0], "transition_levels": [], "formation_energy_with_fermi_level_at_valence_band_top_eV": {"0": 0.02}, "formation_energy_with_fermi_level_in_mid_gap_eV": 0.02, "growth_for_these_energies": {"favours_the_defect": "most", "chemical_potentials_from_elements_at_0_K_eV": {"W": 0.0, "Mo": -0.41}, "in_equilibrium_with": ["the phases into which the crystal would decompose, in its place", "solid MoSe₂ from the Materials Project", "solid W₂MoSe₆ from our own calculations"]}, "opposite_growth": {"chemical_potentials_from_elements_at_0_K_eV": {"W": -2.03, "Mo": -2.26}, "in_equilibrium_with": ["the phases into which the crystal would decompose, in its place", "solid WS₂ from the Materials Project", "solid MoSe₂ from the Materials Project", "solid Mo₃Se₄S₂ from our own calculations"], "adds_to_formation_energy_eV": 0.17}}, "structure": {"cell": {"a": 3.21, "c": 19.655}, "sites": [["W", "2g", 0, 0, 0.327], ["Mo", "1c", "1/3", "2/3", 0], ["Se", "2g", 0, 0, 0.086], ["S", "2h", "1/3", "2/3", 0.2481], ["S", "2h", "1/3", "2/3", 0.4058]], "relaxed_in": "r²SCAN+rVV10", "starting_structure": "a calculated one from the Alexandria database"}, "ground_state": {"method": "r²SCAN+rVV10", "program": "our DFT code", "energy_above_hull_meV_per_atom": 20, "magnetic_order": "none"}, "notes_on_the_results": {"notes": ["Aligned by the mean electrostatic potential, HSE06's valence-band top lies 0.23 eV below r²SCAN+rVV10's, and its conduction-band bottom 0.12 eV above r²SCAN+rVV10's, whose gap is 1.13 eV with the supercell's settings. These values leave out spin–orbit coupling, which narrows the ground state's gap by 0.05 eV. Unless it is said below, a deep level stays put while those edges move, so its depth changes by that edge's shift.", "The defect is neutral at every Fermi level, with no level in the gap.", "At a charge of 0, it has 6 Se at 2.51 Å, where Mo had 6 Se at 2.51 Å.", "These energies put the crystal 20 meV per atom above its competing phases of other formulas, which is within the functional's error, so it is taken as level with them, which narrows the chemical potentials' range or fixes them."], "on_the_method": {"known_error": "This sort of defect wasn't checked systematically, but donors' levels deeper than 0.1 eV were 0.4 eV from measured ones on average, and anion vacancies' 0.6 eV; formation energies were 0.5 eV off for Schottky and Frenkel pairs, nearly all in halides, and a like calculation of neutral oxygen vacancies was 0.8 eV off."}}, "run_times": {"this_property": ["Our DFT code, r²SCAN single point, 2 runs (9 atoms): 16 s (98 k-points) and 18 s (288 k-points) on 4 vCPUs (AMD EPYC).", "Our DFT code, r²SCAN single point with band energies, 3 runs (9 atoms, 98 k-points): from 13 s (bands at 28 k-points) to 22 s (bands at 67 k-points) on 4 vCPUs (AMD EPYC), summing to 48 s.", "Our DFT code, HSE06 single point with band energies (9 atoms, 162 k-points, bands at 1 k-point): 62 s on 16 vCPUs (Intel Xeon).", "Our DFT code, r²SCAN single point with band energies (9 atoms, 162 k-points, bands at 4 k-points): 8 s on 4 vCPUs (Intel Xeon).", "Our DFT code, r²SCAN DFPT Γ-point phonons, permittivity and Born charges with their ground state (9 atoms, 200 k-points, further k-points of its own for the field's response): 52 s on 16 vCPUs (Intel Xeon).", "pydefect, finite-size charge corrections, 12 runs: 3 to 4 s each on 4 vCPUs (AMD EPYC), summing to 40 s.", "Its runs, timed or not, include those on the perfect crystal, and any on an element, but not those behind its hull of competing phases."]}}